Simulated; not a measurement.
{"property": "capture of carriers at a defect's level", "host": "SiGe, ordered as zinc blende (the real alloy is random)", "formula": "SiGe", "space_group": "F-43m", "defect": "B on a site of Si next to a vacancy of Ge", "symbol": "B_Si–v_Ge", "level": "(-1/-2)", "series": ["Capture at the levels of B_Si–v_Ge in SiGe, ordered as zinc blende (the real alloy is random)", "Capture at the (-1/-2) level of B_Si in SiGe, ordered as zinc blende (the real alloy is random), alone and with a neighbouring defect", "Capture at the (-1/-2) level of v_Ge in SiGe, ordered as zinc blende (the real alloy is random), alone and with a neighbouring defect"], "method": "Every value is calculated by DFT, and not measured, in our plane-wave PAW DFT code. Each is under its method's name: the screened hybrid HSE06; DD-r²SCAN, which is r²SCAN with a share of 1/ε∞ = 0.081 of unscreened exact exchange; the middle-range hybrid HISS; or plain r²SCAN, whose gap is too narrow. The cell has 216 sites, on r²SCAN's lattice, with a shifted 2×2×2 k-mesh and smooth cutoffs centred on 360 eV (HSE06 and HISS) and 390 eV (DD-r²SCAN and r²SCAN). The defect's runs and the band edges take large frozen cores for Ge. Each charge's start came from a search of many sites, shapes and spins in r²SCAN and HSE06, on an earlier build. HSE06 relaxed those starts. To find two states that a downhill path joins, one charge's structure is then given the other charge and relaxed. Each method relaxed both states at those spins, and followed each along the line through the minima, with closed shells kept unpolarised. Lower electronic states were searched for at both minima's structures, and not at the other points. The points take a looser SCF tolerance than the default, which moved a test's energy by under 0.2 meV. Where the carrier leaves its orbital on the defect, the difference of the two curves is extended as a straight line. Levels have Kumagai and Oba's correction (Phys. Rev. B 89, 195205), and count from that method's own band edges. Cross-sections follow Alkauskas, Yan and Van de Walle (Phys. Rev. B 90, 075202), on each method's anharmonic curves. All take HSE06's electron–phonon coupling with the bands within 26 meV of the edge, uncorrected for the cell's charge, and a point charge's Sommerfeld factor at HSE06's harmonic mean mass. That analysis is by our own code. There is no spin–orbit coupling, dispersion term, vibrational entropy or narrowing of the gap by vibrations.", "lab_check": {"result": "This kind missed most of the marks that were set before it was compared with measurements. Only its levels passed. The figures are HSE06's, mostly for Si, Ge and GaN, and no gate oxide or silicon nitride was checked.", "levels": "Passed in HSE06 and DD-r²SCAN, and missed in the other two. 55 of 57 were found, and missed by 0.13 eV on average (10% of the gap), and by up to 0.67. DD-r²SCAN's missed by 0.13, HISS's by 0.18 and r²SCAN's by 0.28. Differences within a host missed by 0.14 eV, which is 90% of their mean size, though those over 0.2 eV had the right sign in 93% of pairs. The only three in oxides (Ga₂O₃ and ZnO) were all about 0.4 eV too shallow (34 to 71% of their depth). HSE06's gaps of GaN and AlN are 8% too narrow, and the other hybrids' 5 to 16% too wide. Oxides' gaps may be further off.", "relaxation_energies": "Missed. 20 were too large by 0.17 eV on average (53% of the measured mean), as an offset and not a factor, and the other hybrids' were larger still. In GaN about 0.07 eV of that comes from how the measured ones are defined. Changes within a host were good to 28%, and those over 0.1 eV had the right sign in 96% of pairs. Ten phonon energies were 37% too low, largely as they leave out the ions beyond the cell.", "light": "Missed. All 16 energies were too low, by 0.45 eV on average (17%; DD-r²SCAN's missed by 12% and HISS's by 11%) and by up to 1.3 in ZnO, though changes over 0.2 eV within a host all had the right sign. Ten widths in GaN were within 11% on average, but their order was unreliable.", "cross_sections": "Missed badly. 30 of 44 got a value. The 16 that release under three times their relaxation energy were off by a median factor of 10, and by up to 10⁵. The other 14 were off by a median factor of about 6,000, and by up to 10¹⁰ or more, nearly all too low, as were all 7 at attractive centres.", "barriers": "Missed. The cross-sections' own had a value for only 11, which missed by 0.02 eV on average, or as much as their size. Of the 16 classical barriers on the curves, 8 were under 0.1 eV, and the rest were 0.12 to 2.3 eV. So a high barrier or a small cross-section here doesn't show that the real capture is slow."}, "known_error": "A random sample, of 69 levels of 25 defects, was repeated in HSE06 in a cell about twice as large, at one k-point. In gaps over 2 eV the levels moved by 0.3% of the gap on average, the relaxation energies by 1.5% of their mean and the barriers by 5% of theirs. In narrower gaps those were 1.3%, 7% and 27%, the last mostly in a few cases. Cross-sections typically moved under twofold, but at worst by over 10⁵ (in Ge). By the later, fuller set of those repeats, about one in nine distances between the minima, and one in seven Huang–Rhys factors, moved by 10% or more. Searching 26 crossings in all coordinates changed their barriers by about 20% of their mean, and lowered 5 by over 0.1 eV. In a small cell, VASP's HSE06 repeated 172 sums of the two relaxation energies to 0.3% of their mean in the wider gaps, and to 0.5% in the narrower. In one more it ended in another electronic state, and was 55% higher. A barrier that rests on an extended curve is rough. Searching 61 defects again, with three times the random moves, found a lower state at 7 of their 183 stable charges (4%).", "definitions": "Q is the mass-weighted distance along the straight line from the higher charge's minimum (x = 0) to the lower's (x = 1). A charge's relaxation energy is its energy at the other's structure above its own minimum. Its phonon energy is from the cell's curvature along Q about that minimum, and its Huang–Rhys factor counts the phonons in its relaxation. A barrier on the curves is the least classical energy at which the two states meet, with the carrier at its band's edge. Tunnelling or a crossing off the line can make a real activation energy far lower, and a repulsive centre's field adds to it. Marcus's is (released − λ)²/4λ, for the mean relaxation energy λ, where the two are within twofold. A capture is inverted if it releases more than the final charge's relaxation energy. Light's energies are vertical ones, between the level and that band's edge. They're given where they lie in the gap and both charges keep the carrier on the defect, and don't show that it glows. A width is at half height, for a Gaussian. It takes one vibration along the line for all those in the cell, and so is narrower than they would give wherever soft and stiff ones both take part. A cross-section is for direct capture by many phonons alone, into one final structure, and is the coefficient over √(3kT/m), with the density-of-states mass. It leaves out capture through excited or hydrogen-like states, other vibrations, Auger capture and light, so a real one can be far larger. The carrier is taken to be in its band, though many oxides trap holes by themselves. A host's atom between the sites, with an empty site beside it, has sometimes just swung aside by about 1 Å, with its bonds whole. A small v is a vacancy.", "notes_with_values_in_HSE06_unless_they_name_another_method": ["Some of these results are doubtful; see the notes after them."], "band_gap_eV": {"HSE06": 1.09, "DD-r²SCAN": 1.1, "HISS": 1.35, "r²SCAN": 0.77}, "level_above_valence_band_eV": {"HSE06": 0.99, "DD-r²SCAN": 0.93, "HISS": 1.12, "r²SCAN": 0.77}, "distance_between_the_minima_u½Å": {"HSE06": 4.95, "DD-r²SCAN": 4.85, "HISS": 5.02, "r²SCAN": 4.75}, "longest_move_of_an_atom_Å": {"HSE06": 0.45, "DD-r²SCAN": 0.45, "HISS": 0.47, "r²SCAN": 0.44}, "states": [{"charge": -1, "net_spin_μB": 0, "structure_in_HSE06": "One B lies 0.57 Å from a 4-fold site of Si, with 3 Ge at 2.08 Å. A 4-fold site of Ge is empty, 2.97 Å from the B.", "relaxation_energy_eV": {"HSE06": 0.22, "DD-r²SCAN": 0.21, "HISS": 0.21}, "phonon_energy_meV": {"HSE06": 13, "DD-r²SCAN": 13, "HISS": 13}, "Huang_Rhys_factor": {"HSE06": 17.0, "DD-r²SCAN": 16.0, "HISS": 17.0}}, {"charge": -2, "net_spin_μB": 1, "structure_in_HSE06": "One B lies 0.53 Å from a 4-fold site of Si, with 3 Ge at 2.08 to 2.09 Å. A 4-fold site of Ge is empty, 2.94 Å from the B.", "relaxation_energy_eV": {"HSE06": 0.15, "DD-r²SCAN": 0.16, "HISS": 0.24, "r²SCAN": 0.05}, "phonon_energy_meV": {"HSE06": 9, "DD-r²SCAN": 9, "HISS": 11}, "Huang_Rhys_factor": {"HSE06": 17.0, "DD-r²SCAN": 17.0, "HISS": 21.0}}], "electron_capture": {"reaction": "B_Si–v_Ge(-1) + e⁻ → B_Si–v_Ge(-2)", "centre": "repulsive", "energy_released_eV": {"HSE06": 0.1, "DD-r²SCAN": 0.16, "HISS": 0.23, "r²SCAN": 0.0}, "barrier_on_the_curves_eV": {"HSE06": 0.01, "DD-r²SCAN": 0.0, "HISS": 0.0}, "Marcus's_barrier_eV": {"HSE06": 0.01, "DD-r²SCAN": 0.0, "HISS": 0.0}, "absorbed_light_that_frees_the_carrier_eV": {"HSE06": 0.32, "DD-r²SCAN": 0.37, "HISS": 0.44}, "no_cross_section": "No usable electron–phonon coupling was obtained."}, "hole_capture": {"reaction": "B_Si–v_Ge(-2) + h⁺ → B_Si–v_Ge(-1)", "centre": "attractive", "energy_released_eV": {"HSE06": 0.99, "DD-r²SCAN": 0.93, "HISS": 1.12, "r²SCAN": 0.77}, "barrier_on_the_curves_eV": {"HSE06": "not found, as the level stops moving", "DD-r²SCAN": "not found, as the level stops moving", "HISS": "not found, as the level stops moving"}, "Marcus's_barrier_eV": {"HSE06": 0.87, "DD-r²SCAN": 0.77, "HISS": 0.9}, "emitted_light_eV": {"HSE06": 0.77, "DD-r²SCAN": 0.72, "HISS": 0.91}, "its_width_at_0_K_eV": {"HISS": 0.03}, "absorbed_light_that_frees_the_carrier_eV": {"DD-r²SCAN": 1.09}, "no_cross_section": "The curves give none."}, "agreement_between_methods": {"the_level_lies": {"in the gap's upper half": "HSE06, DD-r²SCAN and HISS", "outside the gap": "r²SCAN"}, "the_electron's_capture_is": {"not inverted": "HSE06 and HISS", "inverted": "DD-r²SCAN"}, "the_hole's_capture_is": {"inverted": "HSE06, DD-r²SCAN and HISS"}, "range_of_λ_among_the_hybrids_as_percent_of_its_mean": 20}, "atoms_in_HSE06": {"orbital_that_takes_the_carrier": "By Löwdin's projections at x = 0.5 and one k-point, which can make like atoms differ, it has 22% on Si1 (mostly s), 11% on Si3 (mostly p), 10% on Si2 (mostly p) and 5% on Ge7 (mostly p), and 18% on the half of the atoms that is furthest from the defect.", "bonds_and_near_distances_that_change_most_Å_from_-1_to_-2": ["Si2–Si1 2.764 → 3.284", "Si2–Si3 3.572 → 3.290", "Si1–Si3 2.765 → 2.952", "Ge4–Si1 2.626 → 2.439", "Si1–Ge5 2.627 → 2.515", "Ge6–Si2 2.520 → 2.434", "Ge4–Si4 2.482 → 2.412", "Ge6–Si5 2.467 → 2.405", "Ge8–Si3 2.400 → 2.438"], "shortest_distances_between_a_vacancy's_neighbours_Å": ["Si–Si 2.76 → 2.95 (3.92 in the perfect crystal)", "Si–Si 2.76 → 3.28 (3.92 in the perfect crystal)", "Si–Si 3.57 → 3.29 (3.92 in the perfect crystal)", "Si–B 3.97 → 4.09 (3.92 in the perfect crystal)", "Si–B 4.24 → 4.09 (3.92 in the perfect crystal)", "Si–B 4.24 → 4.09 (3.92 in the perfect crystal)"], "columns": "atom | place at x = 0, in Å from the defect's middle | move to x = 1, in Å | moments at x = 0 and 1, in μB", "nearest_atoms": ["B1 | -0.86 -0.86 0.86 | 0.01 0.02 -0.03 | 0.00 0.00", "Si1 | 1.85 1.85 -0.18 | 0.26 0.05 0.36 | 0.00 0.20", "Ge1 | -1.83 -1.83 -0.70 | 0.01 0.03 -0.03 | 0.00 0.00", "Ge2 | -1.83 0.71 1.82 | 0.01 0.01 -0.02 | 0.00 0.00", "Ge3 | 0.71 -1.83 1.82 | 0.01 0.03 -0.02 | 0.00 0.00", "Si2 | -0.25 2.28 -1.93 | -0.06 -0.25 -0.10 | 0.00 0.03", "Si3 | 2.28 -0.25 -1.93 | -0.16 0.06 0.02 | 0.00 0.20", "Ge4 | 3.43 0.87 1.67 | 0.15 0.01 0.16 | 0.00 0.02", "Ge5 | 0.87 3.43 1.67 | 0.04 0.03 0.07 | 0.00 0.07", "Ge6 | -1.75 0.92 -3.43 | -0.11 0.02 -0.13 | 0.00 0.01", "Ge7 | 0.92 -1.75 -3.43 | -0.01 0.00 -0.03 | 0.00 0.07", "Ge8 | 3.65 -1.91 -0.86 | -0.06 0.07 -0.02 | 0.00 0.02", "Si4 | 4.89 2.19 3.18 | 0.09 0.03 0.09 | 0.00 0.01", "Si5 | -3.21 2.24 -4.92 | -0.08 -0.01 -0.08 | 0.00 0.00"]}, "curves_in_HSE06": {"columns": "x | Q in u½Å | the cell's energy in eV above its own minimum, of B_Si–v_Ge(-1) | of B_Si–v_Ge(-2). Brackets mark a point that the curve leaves out, as one charge's electrons are changing their state there or before it, and a dash one that wasn't obtained.", "points": ["-1.65 | -8.15 | 2.616 | –", "-1.28 | -6.35 | 1.431 | –", "-0.91 | -4.52 | 0.638 | –", "-0.58 | -2.88 | 0.227 | (0.348)", "0.00 | 0.00 | 0.000 | 0.151", "0.25 | 1.24 | 0.028 | 0.079", "0.50 | 2.47 | 0.094 | 0.036", "0.75 | 3.71 | 0.171 | 0.011", "1.00 | 4.95 | (0.221) | 0.000", "1.67 | 8.26 | (0.347) | 0.171", "2.18 | 10.80 | (0.801) | 0.662", "2.63 | 13.02 | – | 1.413", "3.13 | 15.46 | – | 2.600"]}, "host_crystal": {"primitive_cell_Å": ["2.7734 -2.7734 0.0000", "-2.7734 0.0000 -2.7734", "2.7734 2.7734 0.0000"], "supercell_matrix": [[3, 6, 3], [3, 0, 3], [3, 0, -3]], "nearest_image_Å": 16.6, "means_over_directions_in_HSE06": {"optical_permittivity": 12.37, "static_permittivity": 12.4}, "masses_of_one_band_and_valley_in_HSE06": {"electron": {"density_of_states": 0.33, "harmonic_mean": 0.26}, "hole": {"density_of_states": 0.46, "harmonic_mean": 0.16}}}, "notes_on_the_results": {"notes_with_values_in_HSE06_unless_they_name_another_method": ["The search for starts, in HSE06 or r²SCAN, met a state well under its own lowest B_Si–v_Ge(-1), at this charge or another, in which the host had rearranged further or another defect had formed. That state wasn't taken as a start.", "In the search for starts B_Si–v_Ge(-1) had another spin within 0.1 eV, so its spin is undecided.", "At the other charge's structure B_Si–v_Ge(-1) has a lower electronic state than the one whose values are given: by 0.09 eV in HISS (net spin 2 μB).", "The search for starts, in HSE06 or r²SCAN, met a state well under its own lowest B_Si–v_Ge(-2), at this charge or another, in which the host had rearranged further or another defect had formed. That state wasn't taken as a start.", "In the search for starts this pair at -2 lay above its separated parts at every Fermi level, so there it isn't bound, and would last only while they can't move.", "When the lowest B_Si–v_Ge(-1) was given an electron, it relaxed to a state 0.06 eV above the lowest B_Si–v_Ge(-2).", "In HSE06, DD-r²SCAN and HISS the level stops moving along the line before it reaches the valence band. An excited state, which an extended curve may follow, or other motions could still take it there, so this doesn't show that holes are captured slowly.", "In HSE06 and DD-r²SCAN the curves leave out one or more points at or between the minima, from where the energy or slope breaks from their trend, so barriers beyond that are less sure.", "In r²SCAN the level lies outside the gap, so one of the two charges would give up its carrier to a band.", "In r²SCAN the two states didn't keep one localised orbital and their own minima along the line, so there are no curves."]}, "run_times": ["HSE06 relaxation and search for lower electronic states in our DFT code, 4 runs (215 atoms): 33 to 50 s each on one H100.", "HSE06 in our DFT code: both charges' relaxations, the points of both curves, and the searches for lower electronic states (215 atoms): 420 s on one H100.", "HSE06 relaxation of the perfect supercell, and band edges in the primitive cell, in our DFT code (216 atoms): 20 s on one H200.", "HSE06 electron–phonon couplings with the band edges in our DFT code (215 atoms): 331 s on one H100.", "DD-r²SCAN in our DFT code: both charges' relaxations, the points of both curves, and the searches for lower electronic states (215 atoms): 613 s on one H100.", "DD-r²SCAN relaxation of the perfect supercell, and band edges in the primitive cell, in our DFT code (216 atoms): 28 s on one H200.", "HISS in our DFT code: both charges' relaxations, the points of both curves, and the searches for lower electronic states (215 atoms): 471 s on one H100.", "HISS relaxation of the perfect supercell, and band edges in the primitive cell, in our DFT code (216 atoms): 24 s on one H200.", "r²SCAN in our DFT code: both charges' relaxations, the points of both curves, and the searches for lower electronic states (215 atoms): 2,803 s on 32 vCPUs (AMD EPYC).", "r²SCAN relaxation of the perfect supercell, and band edges in the primitive cell, in our DFT code (216 atoms): 45 s on 32 vCPUs (AMD EPYC)."]}